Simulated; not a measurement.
{"material": "amorphous Nd₀.₆Ga₀.₄O₀.₉₁N₀.₃₉ on InP", "family": "amorphous insulators on silicon, germanium and other cubic channels", "design": {"channel": "InP", "host": "Nd", "guest": "Ga", "share": 0.4, "nitrogen": 0.3}, "what": "one periodic stack of amorphous Nd₀.₆Ga₀.₄O₀.₉₁N₀.₃₉ and InP(001), with two interfaces", "formula": "Ga26In48Nd39N29O66P40", "method": "A stack is periodic, with two abrupt interfaces on InP(001), and has no native oxide, interlayer, hydrogen or fixed charge. Both of the channel's faces end in In. The insulator has just enough extra anions to take the electrons of the faces' cut bonds. The insulator was melted and quenched between the faces by the learned potential PET-MAD, with every mass set to 25 u, under restraints that keep the channel whole, its back bonds free of anions, the anions apart and the film unpolarised. Then r²SCAN relaxed it for up to about eight steps at one k-point, with the channel's inner planes held, and lined up the two sides by the potentials at their atoms. The insulator's edges are medians over 6 cells of the glass alone, which PET-MAD quenched and r²SCAN relaxed. They are from PBE0 with 1/ε∞ of exact exchange, in one snapshot of PET-MAD's zero-point and 300 K vibrations. The channel's edges are HSE06's at r²SCAN's lattice, with the valence edge raised as spin–orbit coupling raises r²SCAN's. The code is our DFT code, but for the channel's lattice and spin–orbit shift and the glass's ε∞, which are VASP's.", "check_against_measurements": {"summary": "This method failed its check, against internal photoemission from one group on 12 channels and photoemission from seven groups on silicon. Between channels, a change in the insulator's conduction edge over the channel's valence edge was 0.68 eV off (root mean square), where 0.5 was allowed and predicting no change gives 0.70. A change of insulator was 0.69 eV off for electrons, against 0.64, and 0.87 for holes, against 0.92. Without silica, both were about twice as far off as predicting no change. Against internal photoemission, the conduction edges of insulators other than silica lay 0.5 eV too low on silicon, on average, and 0.5 eV too high on germanium. Barriers for holes were 0.7 eV too high on average, and Al₂O₃'s and HfO₂'s on silicon 0.9 to 2.3 eV too high. Nine of the alloy channels weren't compared, SiGe among them. The channel's gap, which the barrier for electrons subtracts, is unchecked, as are the density, the permittivity and the bonds.", "properties": {}}, "known_limit": "Where our DFT code holds a lanthanide's 4f shell in the core, it uses pslibrary's PAW files with an added f projector. That projector was set by agreement with VASP, so a repeat in VASP isn't wholly independent.", "caveats": ["The potential feels no long-range field, and it sets where the ions near the interface end up, and so the interface's dipole. Melting eight pairs again in r²SCAN moved their mean barriers by up to 0.7 eV, and the standard errors leave that out.", "A stack has a gap if r²SCAN gives it over 0.3 eV at its one k-point. The others are averaged in, and the mean is unsound if they are the majority.", "The learned potential treated Nd as La. DFT has Nd with its 4f shell in the core, so the edges leave out any 4f levels.", "By our own rule, a cell is partly crystallised if its cations' strongest Bragg peak is over half a perfect crystal's. Glassy ones have 0.15 to 0.4 of it, and some lie between.", "The hybrid's gaps of these glasses can miss those of real films by about 2 eV either way. Silica's is 9.9 eV against a measured 8.9 (Afanas'ev and Stesmans, 2000)."], "this_stack": {"electron_barrier_ev": 1.917, "hole_barrier_ev": 0.319, "r2scan_gap_at_one_k_point_ev": 0.632}, "mean_of_all_stacks": {"electron_barrier_ev": 1.635, "hole_barrier_ev": 0.602, "percent_with_a_gap": 70.0}, "partly_crystallised": false, "strongest_bragg_peak_of_the_cations": 0.159, "mean_atom_of_the_channel_faces": {"bonds_to_insulator_anions": 2.188, "bonds_to_insulator_cations": 0.062, "bonds_along_the_face": 0.125, "share_with_under_four_bonds": 0.0}, "largest_force_left_ev_angstrom": 0.092, "quench_ps": 13.8, "structure_from_learned_potential": {"lattice_angstrom": [[11.81, 0.0, 0.0], [0.0, 11.81, 0.0], [0.0, 0.0, 35.379]], "sites_fractional": [["In", 0.9887, 0.9994, 0.4176], ["In", 0.2793, 0.2693, 0.4148], ["In", 0.077, 0.5226, 0.4272], ["In", 0.2343, 0.7386, 0.4175], ["In", 0.5282, 0.0059, 0.405], ["In", 0.7109, 0.2556, 0.4226], ["In", 0.4829, 0.5173, 0.4127], ["In", 0.7841, 0.7882, 0.4178], ["P", 0.1335, 0.3779, 0.3773], ["P", 0.3797, 0.1252, 0.3735], ["P", 0.1239, 0.8774, 0.3777], ["P", 0.3683, 0.6423, 0.3718], ["P", 0.6286, 0.3969, 0.3757], ["P", 0.8693, 0.143, 0.3792], ["P", 0.6429, 0.8658, 0.3704], ["P", 0.8985, 0.6248, 0.3851], ["In", 0.9989, 0.2515, 0.3351], ["In", 0.2502, 0.0001, 0.3337], ["In", 0.0017, 0.7492, 0.3346], ["In", 0.2509, 0.5012, 0.3322], ["In", 0.5069, 0.2586, 0.3336], ["In", 0.7606, 0.0114, 0.3334], ["In", 0.5047, 0.754, 0.331], ["In", 0.7643, 0.5107, 0.3352], ["P", 0.125, 0.125, 0.2921], ["P", 0.375, 0.375, 0.2921], ["P", 0.125, 0.625, 0.2921], ["P", 0.375, 0.875, 0.2921], ["P", 0.625, 0.125, 0.2921], ["P", 0.875, 0.375, 0.2921], ["P", 0.625, 0.625, 0.2921], ["P", 0.875, 0.875, 0.2921], ["In", 0.0, 0.0, 0.2504], ["In", 0.25, 0.25, 0.2504], ["In", 0.0, 0.5, 0.2504], ["In", 0.25, 0.75, 0.2504], ["In", 0.5, 0.0, 0.2504], ["In", 0.75, 0.25, 0.2504], ["In", 0.5, 0.5, 0.2504], ["In", 0.75, 0.75, 0.2504], ["P", 0.125, 0.375, 0.2086], ["P", 0.375, 0.125, 0.2086], ["P", 0.125, 0.875, 0.2086], ["P", 0.375, 0.625, 0.2086], ["P", 0.625, 0.375, 0.2086], ["P", 0.875, 0.125, 0.2086], ["P", 0.625, 0.875, 0.2086], ["P", 0.875, 0.625, 0.2086], ["In", 0.0, 0.25, 0.1669], ["In", 0.25, 0.0, 0.1669], ["In", 0.0, 0.75, 0.1669], ["In", 0.25, 0.5, 0.1669], ["In", 0.5, 0.25, 0.1669], ["In", 0.75, 0.0, 0.1669], ["In", 0.5, 0.75, 0.1669], ["In", 0.75, 0.5, 0.1669], ["P", 0.125, 0.125, 0.1252], ["P", 0.375, 0.375, 0.1252], ["P", 0.125, 0.625, 0.1252], ["P", 0.375, 0.875, 0.1252], ["P", 0.625, 0.125, 0.1252], ["P", 0.875, 0.375, 0.1252], ["P", 0.625, 0.625, 0.1252], ["P", 0.875, 0.875, 0.1252], ["In", 0.0001, 0.0001, 0.0825], ["In", 0.2499, 0.2531, 0.0839], ["In", 0.005, 0.4969, 0.0827], ["In", 0.2512, 0.7457, 0.0836], ["In", 0.5056, 0.9934, 0.0849], ["In", 0.7554, 0.2455, 0.0835], ["In", 0.4969, 0.502, 0.0815], ["In", 0.7585, 0.7394, 0.0841], ["P", 0.1218, 0.3636, 0.0395], ["P", 0.381, 0.1249, 0.0456], ["P", 0.1348, 0.8797, 0.0412], ["P", 0.3546, 0.6112, 0.0373], ["P", 0.6272, 0.3649, 0.0386], ["P", 0.8841, 0.1294, 0.0382], ["P", 0.6163, 0.8497, 0.0431], ["P", 0.8942, 0.6336, 0.0387], ["In", 0.0374, 0.2311, 0.9867], ["In", 0.263, 0.006, 0.0013], ["In", 0.0363, 0.7661, 0.9907], ["In", 0.1996, 0.4906, 0.9875], ["In", 0.5237, 0.2011, 0.0007], ["In", 0.7494, 0.9854, 0.0119], ["In", 0.4357, 0.7795, 0.0028], ["In", 0.7942, 0.4699, 0.0079], ["N", 0.4942, 0.8144, 0.6067], ["O", 0.3529, 0.1674, 0.7585], ["O", 0.9714, 0.043, 0.6119], ["Nd", 0.0633, 0.9259, 0.6964], ["O", 0.2472, 0.8296, 0.5985], ["Ga", 0.5488, 0.0549, 0.4852], ["O", 0.4361, 0.0704, 0.9092], ["O", 0.4165, 0.3669, 0.4307], ["O", 0.8784, 0.8625, 0.6656], ["Ga", 0.0349, 0.1647, 0.8629], ["Nd", 0.4647, 0.6447, 0.7378], ["O", 0.3163, 0.4884, 0.9424], ["N", 0.3795, 0.9104, 0.9671], ["Ga", 0.2159, 0.5052, 0.7925], ["O", 0.2491, 0.2448, 0.4715], ["Ga", 0.0758, 0.3259, 0.68], ["O", 0.725, 0.3457, 0.9068], ["N", 0.6396, 0.1015, 0.4406], ["O", 0.7093, 0.7058, 0.464], ["Nd", 0.3735, 0.9715, 0.6311], ["O", 0.1378, 0.1103, 0.5302], ["O", 0.0995, 0.6186, 0.9655], ["O", 0.7506, 0.2549, 0.7247], ["Nd", 0.7031, 0.5398, 0.5721], ["O", 0.6043, 0.0325, 0.7503], ["O", 0.7271, 0.0625, 0.8926], ["O", 0.0082, 0.8171, 0.5425], ["O", 0.159, 0.8146, 0.8534], ["Nd", 0.7977, 0.5263, 0.4666], ["Ga", 0.5012, 0.7119, 0.9083], ["Nd", 0.1799, 0.6583, 0.9036], ["Nd", 0.5593, 0.2119, 0.8814], ["O", 0.8832, 0.3503, 0.9767], ["Nd", 0.9319, 0.2573, 0.6038], ["N", 0.1184, 0.2984, 0.6229], ["Nd", 0.2394, 0.6737, 0.6392], ["Ga", 0.6511, 0.807, 0.5912], ["N", 0.6941, 0.3559, 0.4753], ["N", 0.3838, 0.6548, 0.54], ["O", 0.9069, 0.0533, 0.7264], ["O", 0.5838, 0.8582, 0.914], ["N", 0.5318, 0.4117, 0.5621], ["Nd", 0.4643, 0.3421, 0.4944], ["N", 0.3066, 0.4702, 0.6096], ["O", 0.5187, 0.1475, 0.8217], ["Nd", 0.2304, 0.2738, 0.5706], ["Nd", 0.7452, 0.9306, 0.7195], ["O", 0.8623, 0.5908, 0.6986], ["N", 0.4221, 0.6398, 0.6703], ["N", 0.192, 0.6271, 0.4614], ["N", 0.9956, 0.3141, 0.8529], ["Nd", 0.1031, 0.9552, 0.5716], ["Nd", 0.0258, 0.8871, 0.8135], ["O", 0.9467, 0.1601, 0.9379], ["Nd", 0.279, 0.9437, 0.8976], ["Ga", 0.6911, 0.0512, 0.5601], ["O", 0.3496, 0.962, 0.834], ["Nd", 0.4526, 0.4296, 0.6633], ["Ga", 0.8882, 0.6878, 0.877], ["Nd", 0.2965, 0.1642, 0.8226], ["O", 0.3685, 0.3802, 0.7127], ["N", 0.446, 0.15, 0.5102], ["N", 0.7448, 0.0654, 0.6618], ["Ga", 0.5107, 0.9834, 0.9462], ["O", 0.1783, 0.1249, 0.9688], ["N", 0.5573, 0.1058, 0.5891], ["O", 0.8731, 0.8763, 0.9815], ["O", 0.4628, 0.5896, 0.4669], ["Ga", 0.6687, 0.4697, 0.8798], ["O", 0.076, 0.5837, 0.5977], ["Ga", 0.3212, 0.588, 0.4939], ["Ga", 0.2714, 0.2958, 0.7409], ["O", 0.3049, 0.4473, 0.5207], ["Nd", 0.9118, 0.6642, 0.6409], ["Nd", 0.398, 0.0121, 0.7268], ["N", 0.8657, 0.9135, 0.4509], ["O", 0.05, 0.8245, 0.7492], ["O", 0.266, 0.6232, 0.7611], ["Nd", 0.9326, 0.4896, 0.8214], ["Nd", 0.7039, 0.6948, 0.8119], ["Nd", 0.6365, 0.2453, 0.7755], ["Nd", 0.9628, 0.9608, 0.9246], ["O", 0.4588, 0.9423, 0.456], ["O", 0.2617, 0.9434, 0.6833], ["O", 0.3784, 0.2961, 0.8707], ["Ga", 0.7563, 0.2559, 0.5097], ["N", 0.7397, 0.2187, 0.5594], ["Nd", 0.7658, 0.2052, 0.9494], ["Nd", 0.4289, 0.4779, 0.8444], ["Nd", 0.5365, 0.9606, 0.8077], ["N", 0.7627, 0.9219, 0.5841], ["N", 0.6733, 0.9814, 0.5099], ["Nd", 0.8321, 0.8147, 0.5207], ["Ga", 0.8022, 0.0534, 0.8418], ["O", 0.4836, 0.2882, 0.9502], ["Ga", 0.7137, 0.8971, 0.8852], ["Ga", 0.3905, 0.5063, 0.566], ["Ga", 0.5367, 0.6945, 0.6412], ["O", 0.6127, 0.2895, 0.6372], ["O", 0.9127, 0.7162, 0.8258], ["O", 0.4995, 0.646, 0.808], ["O", 0.113, 0.0877, 0.7974], ["Ga", 0.3778, 0.795, 0.5671], ["O", 0.4874, 0.0759, 0.6722], ["O", 0.6585, 0.7271, 0.5435], ["N", 0.9527, 0.0282, 0.858], ["N", 0.613, 0.5075, 0.7121], ["O", 0.0516, 0.3493, 0.5443], ["O", 0.425, 0.8429, 0.7623], ["O", 0.3055, 0.0989, 0.5872], ["Ga", 0.4332, 0.0613, 0.5556], ["O", 0.9833, 0.4491, 0.47], ["O", 0.8318, 0.4619, 0.6133], ["N", 0.3928, 0.9177, 0.5332], ["O", 0.7934, 0.5504, 0.778], ["O", 0.002, 0.5816, 0.8858], ["O", 0.6053, 0.381, 0.8394], ["N", 0.7183, 0.9076, 0.8316], ["Nd", 0.5298, 0.7746, 0.4963], ["N", 0.6874, 0.6755, 0.6238], ["Ga", 0.1484, 0.4558, 0.6246], ["Ga", 0.838, 0.1622, 0.6928], ["O", 0.7826, 0.5638, 0.8633], ["Ga", 0.7329, 0.5966, 0.731], ["N", 0.6245, 0.0681, 0.9731], ["O", 0.8567, 0.5877, 0.5255], ["O", 0.7175, 0.5479, 0.9616], ["Ga", 0.6076, 0.1267, 0.6438], ["O", 0.2475, 0.5721, 0.8397], ["Nd", 0.9535, 0.4026, 0.9142], ["Nd", 0.0642, 0.6157, 0.726], ["N", 0.8255, 0.7992, 0.9068], ["N", 0.1278, 0.252, 0.7239], ["O", 0.1112, 0.8388, 0.9356], ["O", 0.2898, 0.3685, 0.791], ["O", 0.0686, 0.4866, 0.7772], ["O", 0.1094, 0.0782, 0.4489], ["N", 0.1065, 0.4945, 0.6748], ["Nd", 0.9934, 0.1987, 0.7688], ["Nd", 0.0495, 0.2376, 0.4867], ["O", 0.8551, 0.1611, 0.4826], ["O", 0.1151, 0.3575, 0.9472], ["O", 0.7809, 0.1641, 0.8061], ["Ga", 0.8372, 0.9714, 0.6289], ["Ga", 0.7682, 0.031, 0.4678], ["Nd", 0.2817, 0.2615, 0.9274], ["Nd", 0.2766, 0.0448, 0.4841], ["Nd", 0.0488, 0.5453, 0.5351], ["Ga", 0.5946, 0.2728, 0.5824], ["O", 0.1827, 0.1281, 0.8809], ["O", 0.6847, 0.7455, 0.7452], ["O", 0.3658, 0.7522, 0.8874], ["O", 0.082, 0.7418, 0.6709], ["Nd", 0.3184, 0.7596, 0.815], ["N", 0.9207, 0.2764, 0.6696], ["Nd", 0.7625, 0.4076, 0.6759], ["N", 0.543, 0.5604, 0.895], ["Nd", 0.5123, 0.4879, 0.9596], ["Nd", 0.7296, 0.736, 0.9634], ["O", 0.5241, 0.6913, 0.9608]]}, "structure_after_r2scan": {"lattice_angstrom": [[11.81, 0.0, 0.0], [0.0, 11.81, 0.0], [0.0, 0.0, 35.379]], "sites_fractional": [["In", 0.9784, 0.9963, 0.4207], ["In", 0.272, 0.2713, 0.4176], ["In", 0.0579, 0.5195, 0.4285], ["In", 0.2204, 0.7309, 0.4183], ["In", 0.5181, 0.0065, 0.4068], ["In", 0.698, 0.2597, 0.426], ["In", 0.4721, 0.5171, 0.4156], ["In", 0.77, 0.7891, 0.4205], ["P", 0.128, 0.3793, 0.3783], ["P", 0.3729, 0.1287, 0.3745], ["P", 0.1172, 0.8786, 0.3791], ["P", 0.3622, 0.6421, 0.3727], ["P", 0.6213, 0.3995, 0.3774], ["P", 0.8628, 0.1435, 0.381], ["P", 0.6353, 0.8687, 0.3711], ["P", 0.8897, 0.6279, 0.3863], ["In", 0.9959, 0.2485, 0.3363], ["In", 0.2479, 0.9986, 0.3346], ["In", 0.9993, 0.7482, 0.3355], ["In", 0.2483, 0.4991, 0.3331], ["In", 0.5044, 0.2576, 0.3347], ["In", 0.759, 0.0109, 0.3345], ["In", 0.5017, 0.7515, 0.3317], ["In", 0.7616, 0.5087, 0.3364], ["P", 0.125, 0.125, 0.2921], ["P", 0.375, 0.375, 0.2921], ["P", 0.125, 0.625, 0.2921], ["P", 0.375, 0.875, 0.2921], ["P", 0.625, 0.125, 0.2921], ["P", 0.875, 0.375, 0.2921], ["P", 0.625, 0.625, 0.2921], ["P", 0.875, 0.875, 0.2921], ["In", 0.0, 0.0, 0.2504], ["In", 0.25, 0.25, 0.2504], ["In", 0.0, 0.5, 0.2504], ["In", 0.25, 0.75, 0.2504], ["In", 0.5, 0.0, 0.2504], ["In", 0.75, 0.25, 0.2504], ["In", 0.5, 0.5, 0.2504], ["In", 0.75, 0.75, 0.2504], ["P", 0.125, 0.375, 0.2086], ["P", 0.375, 0.125, 0.2086], ["P", 0.125, 0.875, 0.2086], ["P", 0.375, 0.625, 0.2086], ["P", 0.625, 0.375, 0.2086], ["P", 0.875, 0.125, 0.2086], ["P", 0.625, 0.875, 0.2086], ["P", 0.875, 0.625, 0.2086], ["In", 0.0, 0.25, 0.1669], ["In", 0.25, 0.0, 0.1669], ["In", 0.0, 0.75, 0.1669], ["In", 0.25, 0.5, 0.1669], ["In", 0.5, 0.25, 0.1669], ["In", 0.75, 0.0, 0.1669], ["In", 0.5, 0.75, 0.1669], ["In", 0.75, 0.5, 0.1669], ["P", 0.125, 0.125, 0.1252], ["P", 0.375, 0.375, 0.1252], ["P", 0.125, 0.625, 0.1252], ["P", 0.375, 0.875, 0.1252], ["P", 0.625, 0.125, 0.1252], ["P", 0.875, 0.375, 0.1252], ["P", 0.625, 0.625, 0.1252], ["P", 0.875, 0.875, 0.1252], ["In", 0.0002, 0.9991, 0.0822], ["In", 0.2492, 0.2539, 0.0827], ["In", 0.0048, 0.4964, 0.0816], ["In", 0.25, 0.7463, 0.0828], ["In", 0.5074, 0.9911, 0.0841], ["In", 0.7546, 0.246, 0.0823], ["In", 0.4962, 0.5021, 0.0801], ["In", 0.7583, 0.7382, 0.0821], ["P", 0.1152, 0.3596, 0.0386], ["P", 0.3818, 0.1229, 0.0459], ["P", 0.1308, 0.8771, 0.04], ["P", 0.3485, 0.6089, 0.0379], ["P", 0.626, 0.3655, 0.0373], ["P", 0.8834, 0.1267, 0.0391], ["P", 0.6149, 0.8482, 0.0412], ["P", 0.8941, 0.6284, 0.0368], ["In", 0.0277, 0.2226, 0.9849], ["In", 0.2619, 0.005, 0.0011], ["In", 0.0324, 0.7634, 0.9881], ["In", 0.1959, 0.4854, 0.9865], ["In", 0.5247, 0.1972, 0.0001], ["In", 0.7526, 0.9832, 0.0094], ["In", 0.4315, 0.7715, 0.0008], ["In", 0.7928, 0.4652, 0.0032], ["N", 0.4675, 0.8243, 0.6082], ["O", 0.3141, 0.1579, 0.7587], ["O", 0.9536, 0.0436, 0.6113], ["Nd", 0.0392, 0.915, 0.6957], ["O", 0.221, 0.8331, 0.6004], ["Ga", 0.5342, 0.0589, 0.4866], ["O", 0.4274, 0.0661, 0.9083], ["O", 0.4101, 0.3666, 0.4347], ["O", 0.8587, 0.8603, 0.665], ["Ga", 0.0277, 0.1573, 0.8549], ["Nd", 0.4549, 0.6601, 0.7375], ["O", 0.3215, 0.4598, 0.9471], ["N", 0.3766, 0.9084, 0.9673], ["Ga", 0.2064, 0.5139, 0.7927], ["O", 0.2306, 0.2497, 0.4734], ["Ga", 0.0502, 0.3311, 0.68], ["O", 0.6775, 0.3457, 0.9076], ["N", 0.6277, 0.1038, 0.4422], ["O", 0.6925, 0.7076, 0.4662], ["Nd", 0.3429, 0.9766, 0.6321], ["O", 0.1218, 0.1125, 0.5326], ["O", 0.1036, 0.6179, 0.9626], ["O", 0.7471, 0.2579, 0.726], ["Nd", 0.6789, 0.5501, 0.5734], ["O", 0.5868, 0.0395, 0.7491], ["O", 0.7079, 0.0611, 0.8891], ["O", 0.9797, 0.8215, 0.5451], ["O", 0.1474, 0.809, 0.8523], ["Nd", 0.7804, 0.5278, 0.4695], ["Ga", 0.4853, 0.7013, 0.9075], ["Nd", 0.1647, 0.6646, 0.8987], ["Nd", 0.5394, 0.2105, 0.8792], ["O", 0.8692, 0.3381, 0.9714], ["Nd", 0.9222, 0.2457, 0.603], ["N", 0.1049, 0.2989, 0.6239], ["Nd", 0.2183, 0.6737, 0.6406], ["Ga", 0.6252, 0.8138, 0.5921], ["N", 0.6751, 0.3604, 0.4787], ["N", 0.3661, 0.6618, 0.541], ["O", 0.8904, 0.0486, 0.7241], ["O", 0.5747, 0.8497, 0.9156], ["N", 0.5187, 0.4178, 0.5641], ["Nd", 0.4525, 0.3462, 0.4981], ["N", 0.2883, 0.4802, 0.6118], ["O", 0.4991, 0.1476, 0.8198], ["Nd", 0.2123, 0.2783, 0.5718], ["Nd", 0.7256, 0.9329, 0.7166], ["O", 0.8404, 0.5851, 0.6959], ["N", 0.3963, 0.6499, 0.673], ["N", 0.1735, 0.624, 0.4633], ["N", 0.9688, 0.3107, 0.8553], ["Nd", 0.0822, 0.9541, 0.5714], ["Nd", 0.0079, 0.8677, 0.8138], ["O", 0.9323, 0.1284, 0.9439], ["Nd", 0.27, 0.946, 0.8961], ["Ga", 0.6755, 0.0555, 0.5617], ["O", 0.3386, 0.9602, 0.8341], ["Nd", 0.4346, 0.4398, 0.6662], ["Ga", 0.8667, 0.6805, 0.8765], ["Nd", 0.2859, 0.1661, 0.8232], ["O", 0.345, 0.3599, 0.71], ["N", 0.4328, 0.1562, 0.5117], ["N", 0.7245, 0.0641, 0.6617], ["Ga", 0.5052, 0.9818, 0.945], ["O", 0.1823, 0.1311, 0.9706], ["N", 0.5422, 0.1114, 0.5901], ["O", 0.8662, 0.8657, 0.9798], ["O", 0.4437, 0.5978, 0.4682], ["Ga", 0.6512, 0.4648, 0.8736], ["O", 0.0528, 0.5826, 0.5969], ["Ga", 0.3031, 0.5893, 0.4961], ["Ga", 0.2441, 0.2937, 0.7414], ["O", 0.2938, 0.4481, 0.5233], ["Nd", 0.8944, 0.6546, 0.6385], ["Nd", 0.3763, 0.0118, 0.7262], ["N", 0.8519, 0.9138, 0.4543], ["O", 0.0232, 0.8195, 0.7499], ["O", 0.2777, 0.628, 0.7656], ["Nd", 0.918, 0.4883, 0.8205], ["Nd", 0.6932, 0.6968, 0.8081], ["Nd", 0.6236, 0.2361, 0.7748], ["Nd", 0.9509, 0.9493, 0.9206], ["O", 0.4444, 0.9463, 0.4577], ["O", 0.2342, 0.9527, 0.6849], ["O", 0.3677, 0.2992, 0.8694], ["Ga", 0.7431, 0.2612, 0.5126], ["N", 0.7285, 0.2221, 0.5623], ["Nd", 0.756, 0.1939, 0.9409], ["Nd", 0.4183, 0.4712, 0.8373], ["Nd", 0.5224, 0.964, 0.8052], ["N", 0.7425, 0.9229, 0.5843], ["N", 0.6591, 0.9864, 0.5114], ["Nd", 0.8055, 0.818, 0.5217], ["Ga", 0.789, 0.0444, 0.8394], ["O", 0.4731, 0.2724, 0.9495], ["Ga", 0.6953, 0.892, 0.8832], ["Ga", 0.3744, 0.5125, 0.5682], ["Ga", 0.5096, 0.7027, 0.6421], ["O", 0.5904, 0.2924, 0.6402], ["O", 0.897, 0.7147, 0.8263], ["O", 0.4959, 0.6521, 0.8091], ["O", 0.0922, 0.1225, 0.8053], ["Ga", 0.3532, 0.8023, 0.5682], ["O", 0.4687, 0.062, 0.6722], ["O", 0.6336, 0.7336, 0.5443], ["N", 0.9383, 0.0168, 0.8561], ["N", 0.5917, 0.5085, 0.711], ["O", 0.0327, 0.347, 0.5447], ["O", 0.4127, 0.8495, 0.7626], ["O", 0.2926, 0.1093, 0.589], ["Ga", 0.4173, 0.0669, 0.5573], ["O", 0.9629, 0.447, 0.4711], ["O", 0.8079, 0.4769, 0.6145], ["N", 0.3686, 0.9254, 0.5345], ["O", 0.7911, 0.5557, 0.7742], ["O", 0.9855, 0.5781, 0.884], ["O", 0.5942, 0.3743, 0.8333], ["N", 0.6982, 0.9009, 0.8298], ["Nd", 0.5072, 0.7764, 0.4977], ["N", 0.6597, 0.6822, 0.6244], ["Ga", 0.1279, 0.4578, 0.6248], ["Ga", 0.8202, 0.1628, 0.6909], ["O", 0.7646, 0.5618, 0.8593], ["Ga", 0.7138, 0.5944, 0.7288], ["N", 0.6254, 0.0661, 0.9716], ["O", 0.8339, 0.5887, 0.5273], ["O", 0.7208, 0.5498, 0.9578], ["Ga", 0.585, 0.1244, 0.6444], ["O", 0.2436, 0.572, 0.8417], ["Nd", 0.9542, 0.4035, 0.9133], ["Nd", 0.0216, 0.6146, 0.7244], ["N", 0.8093, 0.7965, 0.9054], ["N", 0.0929, 0.2699, 0.7271], ["O", 0.1044, 0.8389, 0.9333], ["O", 0.2756, 0.3725, 0.7911], ["O", 0.0584, 0.5189, 0.7803], ["O", 0.0973, 0.0757, 0.4521], ["N", 0.0794, 0.4986, 0.6742], ["Nd", 0.9615, 0.1921, 0.7665], ["Nd", 0.0356, 0.2352, 0.4887], ["O", 0.8405, 0.1682, 0.4838], ["O", 0.1069, 0.3514, 0.9464], ["O", 0.7698, 0.1557, 0.804], ["Ga", 0.8186, 0.9696, 0.6287], ["Ga", 0.7555, 0.0348, 0.4694], ["Nd", 0.2765, 0.2605, 0.9274], ["Nd", 0.2634, 0.0521, 0.4873], ["Nd", 0.022, 0.5391, 0.5358], ["Ga", 0.5815, 0.2782, 0.5848], ["O", 0.1734, 0.1243, 0.8809], ["O", 0.6677, 0.7469, 0.7428], ["O", 0.351, 0.7528, 0.8886], ["O", 0.0592, 0.7372, 0.6715], ["Nd", 0.3174, 0.758, 0.8168], ["N", 0.8981, 0.2774, 0.6663], ["Nd", 0.7411, 0.4055, 0.6734], ["N", 0.5239, 0.5519, 0.8906], ["Nd", 0.5197, 0.4683, 0.9514], ["Nd", 0.7149, 0.7362, 0.9606], ["O", 0.5138, 0.6751, 0.9593]]}, "definitions": "The barrier for holes is the channel's valence edge less the insulator's, and that for electrons is the insulator's conduction edge less the channel's. By our own rule, the glass's valence edge passes over one filled level for every 20 anions, which in oxides usually puts it 0.2 to 0.7 eV under the highest, and with nitrogen can put it further. Its conduction edge passes over up to as many empty levels that are spread over fewer than ten atoms.", "run_times": ["r²SCAN and HSE06 on the channel's crystal in our DFT code (8 atoms): 28 s on 16 vCPUs (AMD EPYC).", "melt, quench and vibrations of the glass with PET-MAD, 6 runs (104 atoms): 2,461 to 2,676 s each on 4 vCPUs (AMD EPYC).", "r²SCAN relaxation of the glass in our DFT code, 6 runs (104 atoms): 137 to 1,265 s each on 16 vCPUs (AMD EPYC, Intel Xeon).", "levels of the glass in our DFT code, once with HSE06 and twice with dielectric-dependent PBE0, 6 runs (104 atoms): 295 to 627 s each on 16 vCPUs (AMD EPYC, Intel Xeon).", "melt and quench of the insulator on the channel with PET-MAD, 10 runs (248 atoms): 745 to 1,504 s each on 16 vCPUs (AMD EPYC, Intel Xeon).", "r²SCAN relaxation of the stack in our DFT code, 10 runs (248 atoms): 373 to 934 s each on 16 vCPUs (AMD EPYC, Intel Xeon)."]}